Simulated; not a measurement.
{"formula": "BiMg2O2(PO4)", "space_group": "Cmcm", "property": "vacancy", "of": {"defect": "Mg vacancy", "charge": 0}, "method": {"name": "r²SCAN supercell, relaxed in a fixed cell", "program": "dft", "known_error": "In 25 pure metals the vacancy's energy was 0.3 eV from the measured one on average and up to 1.1 eV off, and five vacancies other than O's in compounds with a gap were 0.2 to 1.1 eV too low; no alloy or metallic compound was checked, and of magnetic compounds only two oxides, whose O vacancies were 0.3 and 0.9 eV too high."}, "notes": ["It is in a supercell of 120 atoms that repeats every 10.6 Å.", "In the compound the chemical potential of Mg is at most its element's, and wherever it is lower, the vacancy costs less by as much.", "Only the neutral defect was calculated, though in a crystal with a gap a charged one may cost less.", "The values leave out spin–orbit coupling.", "The remaining notes are on the crystal's structure and ground state.", "With spin–orbit coupling a gap in r²SCAN is usually too narrow, so it needn't be nearer the real one than the gap without."], "caution": "Some of these results are doubtful; see the notes after them.", "values": {"formation_energy_with_its_atom_put_in_its_element_eV": 9.6, "the_same_with_no_atom_moved_eV": 10.45, "element_as": "hcp Mg (space group P6_3/mmc)", "change_of_net_moment_muB": 0.0}, "structure": {"cell": {"a": 7.802, "b": 11.939, "c": 5.285}, "sites": [["Bi", "4c", 0, 0.0969, 0.25], ["Mg", "8g", 0.1954, 0.4037, 0.25], ["P", "4c", 0, 0.698, 0.25], ["O", "8e", 0.1712, 0, 0], ["O", "8f", 0, 0.3764, 0.5079], ["O", "8g", 0.1622, 0.7691, 0.25]], "relaxed_in": "r²SCAN", "starting_structure": "a calculated one from the Materials Project"}, "ground_state": {"method": "r²SCAN", "program": "dft", "energy_above_hull_meV_per_atom": 0, "magnetic_order": "none"}, "notes_on_the_results": {"notes": ["Relaxing moves the nearest atoms: 5 O by 0.34 Å outwards on average. That counts only the distance from the site, and the whole move is up to 1.01 Å. The distances that shorten by 0.4 Å or more, to under 3.6 Å, are 1 Bi–O from 3.34 to 2.48 Å, 2 Bi–O from 3.34 to 2.83 Å, 1 Bi–O from 3.34 to 2.94 Å, 1 Mg–O from 3.98 to 3.02 Å, 1 Bi–O from 4.11 to 3.39 Å, 2 O–O from 4.01 to 3.13 Å and 8 more, which may include new bonds. One further O atom moves by 0.7 Å.", "The crystal's gap in r²SCAN is 4.30 eV, and the vacancy leaves 2.0 empty states in it, about 0.4 eV above the valence band.", "Many real oxides, nitrides and halides trap a hole on one or two anions beside a cation's vacancy, and a functional without exact exchange tends to spread it. So such a vacancy's empty levels may lie much deeper in the gap, and nothing here shows that it is a shallow acceptor.", "A learned potential (PET-OMat) gave DFT its first guess. It also pushed the atoms around this vacancy to look for other minima, and the lowest that it reached in that way led DFT to a higher form. From the undistorted crystal, DFT reached the same energy. Four further starting structures for DFT had a new bond between two of the vacancy's anions. Those gave no clearly lower form. Also relaxed: the same site from a starting structure with bonded anions, 0.03 eV higher (its largest move is O's 1.42 Å and its shortest new contact is O–O at 1.46 Å); the same site from a starting structure with bonded anions, 0.11 eV higher (its largest move is O's 1.20 Å, its shortest new contact is O–O at 1.47 Å and its highest filled level lies about 0.3 eV above the valence band); the same site from a starting structure with bonded anions, 0.16 eV higher (its largest move is O's 0.61 Å and its shortest new contact is O–O at 1.52 Å); the same site from a pushed guess, 0.17 eV higher.", "The remaining notes are on the crystal's structure and ground state.", "Without spin–orbit coupling, a wide gap in r²SCAN of an oxide of Bi is typically within about 10% of the measured edge of absorption."]}, "run_times": {"this_property": ["The learned potential PET-OMat, relaxations of a supercell with a vacancy (119 atoms, 1 defect position): 6.4 min on 16 vCPUs (AMD EPYC).", "r²SCAN relaxation in a fixed cell, 12 runs (6 k-points): from 63 s (120 atoms, 7 steps) to 3.1 min (119 atoms, spin-polarised, 11 steps) on 16 vCPUs (AMD EPYC), summing to 22 min.", "r²SCAN single point, 21 runs: from 53 s (119 atoms, 6 k-points, spin-polarised) to 1.8 min (119 atoms, 16 k-points, spin-polarised) on 16 vCPUs (AMD EPYC), summing to 25 min.", "r²SCAN single point, 2 runs (20 atoms): 12 s (36 k-points) and 17 s (96 k-points) on 4 vCPUs (AMD EPYC).", "Together these used 14 vCPU-hours.", "Its runs, timed or not, include those on the perfect crystal, but not any shared ones behind its element's energy."]}}